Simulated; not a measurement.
{"material": "amorphous SiO₂/largely crystalline HfO₂ with an oxide layer of 75% Ta and 25% Gd", "family": "dipole layers between amorphous silica and largely crystalline hafnia", "design": {"dopant": "Gd", "codopant": "Ta", "share": 75}, "added_cations_1e14_per_cm2": {"Gd": 1.81, "Ta": 5.44}, "method": "Learned potentials made this structure. NEP89 quenched the two films, and PET-MAD relaxed them, and then, with every mass set to 25 u, melted the middle of the stack at 5000 K, held it at 3200 K for 4.5 ps, cooled it to 1400 K in 9 ps and then to 100 K, and relaxed it. r²SCAN in VASP at 420 eV (PAW, Γ point, dipole correction) then relaxed it for up to 12 steps, towards 0.12 eV/Å. Atoms tagged 0 stayed where the potentials put them, and those tagged 2 moved as one body. A threshold shift is the vacuum step of a blank, which is the same stack with a layer of HfO₂, less this stack's. The learned potential is poor for open 4f shells, so it melted Y in place of Gd, and only the DFT relaxation tells the two apart. There Gd is trivalent, with its 4f electrons held in the core, so their levels are left out of the gap. Our DFT code has no PAW file of Eu, Gd or Yb with 4f in the core, so VASP calculated these cells. The undoped ones are our DFT code's.", "check_against_measurements": "This method missed its check: for six elements, differences between mean shifts were 0.32 V off, where 0.25 was allowed and predicting no change gives 0.44. That supports a large change's direction, and not its size. The other quantities are unchecked. Measured with Gd alone, in other stacks: about −0.35 V from a cap of unknown dose, though +0.11 V without the gate's silicon overlayer (Caraveo-Frescas et al., Applied Physics Letters, 2012).", "limits": "There is no silicon channel, gate metal or fixed charge, and the layer was put at the interface by hand. The potentials have no explicit long-range electrostatics. PET-MAD's energies favour large dipoles more than r²SCAN's do, so it probably exaggerates differences between layers. The slab's free faces can set its gap. The melt's height is fixed by an assumed volume for each oxide, which the added thickness mostly repeats.", "note": "This is one small glass. Its step scatters from glass to glass by 0.6 to 1.2 V, depending on the layer, so only the mean of many is a prediction. A state's shares are of its weight inside VASP's PAW spheres, and another division would give other shares.", "zero_of_the_shifts": "The blank only adds HfO₂ to HfO₂, which should shift nothing, yet its vacuum step lies 0.26 ± 0.05 V from that of the stack with no layer, for an unknown cause. So the zero of these shifts is unsure by about that much, and those from the blank were mostly more negative than the measured ones. This layer's mean shift is negative from the blank and positive from the stack with no layer, so the calculation doesn't show which way it moves a threshold.", "threshold_shift_of_all_cells_V": {"mean": -0.2, "standard_error": 0.069, "cells": 125, "mean_from_the_stack_with_no_layer": 0.067}, "r2SCAN": {"vacuum_step_hafnia_less_silica_eV": -1.075, "slab_gap_eV": 3.868, "highest_filled_state_shares": {"O": 0.93, "Si": 0.0, "Hf": 0.02, "Gd": 0.02, "Ta": 0.02}, "lowest_empty_state_shares": {"O": 0.11, "Si": 0.0, "Hf": 0.41, "Gd": 0.01, "Ta": 0.46}, "threshold_shift_V": -0.779, "largest_force_left_eV_per_angstrom": 0.093, "dopants": {"Gd": {"effective_coordination_number": 5.29, "oxygen_bond_angstrom": 2.27, "share_of_its_oxygens_on_Si": 0.33, "share_of_its_oxygens_on_Hf": 0.58}, "Ta": {"effective_coordination_number": 5.23, "oxygen_bond_angstrom": 1.963, "share_of_its_oxygens_on_Si": 0.21, "share_of_its_oxygens_on_Hf": 0.66}}, "Si_O_Si_bridges": 43, "oxygens_on_one_Si": 10, "O_O_bonds": 0}, "structure_from_the_learned_potentials": {"cell_angstrom": [10.5, 10.5, 30.0], "elements": "O O O O O O O O O O Si O O Si O Si O Si Si Si O O Si O Si Si O O O O O O O O O Si Si Si Si O O O O Si Si Si Si O O O O O O Si O Si Si Si O Si Si O O O Si O O O O O O O Hf O O Hf O O O Hf Hf O Hf O Hf Hf Hf Hf O Hf O O Hf O O O Hf Hf Hf O O O O O O O O O O O O Hf Hf O Hf Hf O O O Hf O O Hf O O O O O Hf O O O O O O Hf O O Hf O O O O Hf Gd Gd Ta O O O O Ta O O O Ta O O O O O O Ta O Ta Ta O O O O", "tags": "00000010100110011001011100111000000101111111001101010010101110101011111111121122221111221121212211222221111222121122121111112121212212212211222211111111111111111111111111", "positions_angstrom": [[5.554, 1.892, 6.433], [6.562, 4.452, 5.925], [10.26, 9.547, 7.87], [0.335, 1.472, 8.989], [4.855, 10.169, 7.798], [3.696, 0.195, 5.457], [7.005, 5.609, 15.797], [0.95, 10.071, 5.544], [1.883, 8.06, 11.959], [6.982, 8.707, 7.898], [5.445, 3.518, 6.727], [7.879, 4.592, 12.607], [3.471, 6.237, 10.936], [2.313, 3.588, 6.361], [0.058, 5.784, 8.136], [1.199, 8.063, 10.489], [3.715, 3.779, 11.384], [0.138, 5.9, 6.522], [1.889, 1.726, 8.593], [3.496, 6.791, 9.366], [4.656, 7.613, 8.703], [0.722, 9.55, 10.17], [8.163, 8.822, 13.104], [7.302, 3.555, 10.14], [2.177, 0.62, 5.917], [10.296, 10.442, 9.199], [7.974, 7.903, 11.748], [0.453, 1.032, 11.769], [4.066, 8.893, 13.374], [8.821, 9.131, 5.84], [3.919, 3.954, 6.269], [5.776, 3.847, 8.317], [0.394, 7.495, 6.172], [2.238, 0.575, 7.525], [6.264, 9.827, 5.657], [2.672, 9.265, 12.702], [7.304, 8.705, 6.285], [2.075, 1.252, 11.59], [0.112, 5.49, 9.753], [6.668, 8.875, 13.792], [8.77, 2.309, 11.836], [6.6, 6.055, 10.134], [3.435, 5.258, 8.802], [3.011, 4.699, 10.323], [7.601, 5.665, 6.367], [6.919, 4.729, 9.121], [9.339, 0.827, 11.596], [2.706, 1.366, 16.06], [7.612, 5.646, 7.99], [1.399, 4.635, 10.246], [9.173, 5.46, 5.921], [8.721, 10.302, 12.689], [2.057, 3.175, 7.908], [10.387, 9.056, 6.328], [8.974, 0.224, 10.108], [5.102, 0.3, 6.313], [6.602, 7.444, 10.981], [5.566, 8.991, 8.663], [9.438, 4.634, 10.416], [7.121, 9.22, 17.435], [8.382, 3.793, 11.329], [7.103, 7.134, 5.83], [5.578, 7.074, 12.22], [1.957, 2.213, 5.495], [5.353, 7.97, 13.577], [1.336, 4.87, 6.011], [2.182, 7.704, 9.24], [6.062, 8.846, 10.236], [2.345, 1.869, 13.106], [0.042, 6.948, 10.466], [2.516, 1.807, 10.098], [1.74, 9.871, 13.853], [3.384, 0.739, 20.357], [7.83, 2.756, 15.599], [8.642, 6.983, 20.832], [1.386, 7.292, 23.011], [4.797, 7.131, 20.926], [3.31, 2.145, 18.807], [8.385, 5.927, 24.487], [10.136, 4.628, 24.116], [4.888, 2.043, 23.014], [4.888, 5.924, 24.483], [9.93, 1.153, 19.833], [7.966, 1.732, 20.783], [10.304, 8.226, 19.813], [5.178, 6.158, 16.569], [6.634, 9.876, 24.113], [6.638, 4.631, 24.114], [7.852, 4.612, 20.173], [6.938, 10.212, 20.56], [6.634, 8.404, 22.721], [1.068, 4.42, 17.059], [1.385, 2.042, 23.015], [10.09, 3.281, 19.827], [1.384, 8.732, 24.536], [8.383, 0.674, 24.49], [3.314, 5.677, 20.41], [6.655, 6.279, 20.323], [10.133, 9.878, 24.114], [3.136, 3.153, 22.729], [10.136, 3.154, 22.727], [8.382, 8.733, 24.533], [4.889, 3.484, 24.54], [0.775, 8.247, 17.818], [8.708, 1.47, 18.203], [5.116, 4.58, 20.517], [0.717, 1.624, 18.261], [4.882, 0.674, 24.486], [10.136, 8.403, 22.724], [3.135, 8.405, 22.724], [0.491, 6.606, 15.961], [8.385, 7.292, 23.008], [1.525, 3.273, 19.108], [3.054, 7.354, 19.161], [4.884, 7.292, 23.009], [3.137, 4.628, 24.116], [1.124, 7.327, 20.962], [1.386, 5.923, 24.484], [3.173, 6.799, 16.645], [6.479, 3.122, 20.137], [5.719, 4.008, 13.943], [6.159, 2.713, 18.221], [9.928, 8.398, 16.041], [1.529, 4.624, 20.751], [8.386, 3.485, 24.54], [6.663, 8.283, 19.754], [10.133, 5.875, 22.528], [6.681, 10.437, 18.522], [8.386, 2.041, 23.015], [5.021, 1.806, 20.884], [1.385, 3.481, 24.543], [3.128, 0.626, 22.529], [0.4, 2.626, 14.926], [3.136, 5.877, 22.529], [10.131, 0.625, 22.53], [9.988, 5.16, 20.557], [4.885, 8.732, 24.537], [6.633, 0.626, 22.529], [4.308, 2.519, 17.062], [3.59, 9.939, 18.658], [1.382, 0.673, 24.488], [6.637, 5.876, 22.526], [6.638, 3.154, 22.726], [3.134, 9.879, 24.114], [1.668, 10.315, 17.683], [4.064, 5.068, 13.116], [4.696, 8.386, 19.166], [1.614, 1.835, 20.799], [0.365, 10.236, 15.864], [4.934, 6.818, 14.612], [10.496, 6.185, 18.945], [1.485, 1.103, 14.695], [9.146, 8.241, 14.245], [2.031, 4.911, 14.079], [7.635, 10.233, 16.231], [0.599, 4.562, 15.176], [5.513, 1.298, 16.237], [9.4, 4.903, 14.588], [4.852, 9.701, 20.674], [2.745, 4.926, 18.618], [2.953, 10.388, 11.579], [5.532, 6.332, 18.586], [1.664, 6.366, 17.592], [8.492, 8.307, 17.52], [7.453, 4.316, 14.53], [7.331, 1.513, 16.941], [4.463, 4.33, 16.419], [8.865, 9.768, 20.294], [5.682, 8.435, 17.265], [0.802, 10.01, 19.73]]}, "structure_after_r2SCAN": {"cell_angstrom": [10.5, 10.5, 30.0], "elements": "O O O O O O O O O O Si O O Si O Si O Si Si Si O O Si O Si Si O O O O O O O O O Si Si Si Si O O O O Si Si Si Si O O O O O O Si O Si Si Si O Si Si O O O Si O O O O O O O Hf O O Hf O O O Hf Hf O Hf O Hf Hf Hf Hf O Hf O O Hf O O O Hf Hf Hf O O O O O O O O O O O O Hf Hf O Hf Hf O O O Hf O O Hf O O O O O Hf O O O O O O Hf O O Hf O O O O Hf Gd Gd Ta O O O O Ta O O O Ta O O O O O O Ta O Ta Ta O O O O", "tags": "00000010100110011001011100111000000101111111001101010010101110101011111111121122221111221121212211222221111222121122121111112121212212212211222211111111111111111111111111", "positions_angstrom": [[5.554, 1.892, 6.433], [6.562, 4.452, 5.925], [10.26, 9.547, 7.87], [0.335, 1.472, 8.989], [4.855, 10.169, 7.798], [3.696, 0.195, 5.457], [7.197, 5.758, 15.723], [0.95, 10.071, 5.544], [1.893, 8.082, 11.987], [6.982, 8.707, 7.898], [5.445, 3.518, 6.727], [8.059, 4.758, 12.52], [3.494, 6.256, 10.917], [2.313, 3.588, 6.361], [0.058, 5.784, 8.136], [1.189, 8.054, 10.525], [3.865, 3.79, 11.277], [0.138, 5.9, 6.522], [1.889, 1.726, 8.593], [3.481, 6.816, 9.356], [4.656, 7.613, 8.703], [0.652, 9.522, 10.208], [8.26, 8.874, 13.083], [7.283, 3.574, 10.172], [2.177, 0.62, 5.917], [10.296, 10.442, 9.199], [8.051, 7.958, 11.723], [0.5, 1.094, 11.75], [4.15, 8.937, 13.291], [8.821, 9.131, 5.84], [3.919, 3.954, 6.269], [5.776, 3.847, 8.317], [0.394, 7.495, 6.172], [2.238, 0.575, 7.525], [6.264, 9.827, 5.657], [2.724, 9.293, 12.674], [7.304, 8.705, 6.285], [2.127, 1.27, 11.547], [0.16, 5.46, 9.737], [6.763, 8.93, 13.759], [8.803, 2.36, 11.847], [6.645, 6.078, 10.125], [3.419, 5.293, 8.766], [3.062, 4.712, 10.294], [7.601, 5.665, 6.367], [6.919, 4.729, 9.121], [9.381, 0.885, 11.583], [2.947, 1.524, 15.921], [7.612, 5.646, 7.99], [1.449, 4.62, 10.264], [9.173, 5.46, 5.921], [8.795, 10.357, 12.679], [2.057, 3.175, 7.908], [10.387, 9.056, 6.328], [8.979, 0.284, 10.102], [5.102, 0.3, 6.313], [6.679, 7.476, 10.955], [5.566, 8.991, 8.663], [9.476, 4.544, 10.272], [7.379, 9.378, 17.362], [8.434, 3.827, 11.288], [7.103, 7.134, 5.83], [5.66, 7.108, 12.193], [1.957, 2.213, 5.495], [5.442, 8.04, 13.529], [1.336, 4.87, 6.011], [2.177, 7.747, 9.261], [6.087, 8.865, 10.224], [2.466, 1.938, 13.011], [0.08, 6.891, 10.503], [2.553, 1.826, 10.065], [1.861, 9.955, 13.844], [3.704, 0.952, 20.246], [8.107, 2.913, 15.499], [8.939, 7.187, 20.707], [1.694, 7.525, 22.867], [5.113, 7.321, 20.807], [3.574, 2.299, 18.656], [8.694, 6.16, 24.343], [10.444, 4.86, 23.972], [5.197, 2.276, 22.87], [5.197, 6.157, 24.339], [10.187, 1.372, 19.697], [8.253, 1.955, 20.653], [10.555, 8.434, 19.707], [5.376, 6.279, 16.503], [6.942, 10.109, 23.969], [6.947, 4.864, 23.97], [8.142, 4.815, 20.029], [7.216, 10.406, 20.458], [6.943, 8.636, 22.577], [1.32, 4.61, 16.986], [1.693, 2.274, 22.871], [10.389, 3.477, 19.732], [1.693, 8.965, 24.392], [8.692, 0.907, 24.347], [3.635, 5.855, 20.291], [6.962, 6.478, 20.193], [10.442, 10.111, 23.97], [3.445, 3.386, 22.586], [10.444, 3.386, 22.584], [8.691, 8.966, 24.389], [5.198, 3.716, 24.396], [1.014, 8.438, 17.705], [8.971, 1.643, 18.093], [5.431, 4.773, 20.399], [0.981, 1.845, 18.155], [5.191, 0.907, 24.342], [10.444, 8.636, 22.58], [3.444, 8.638, 22.58], [0.718, 6.78, 15.866], [8.694, 7.524, 22.865], [1.815, 3.461, 19.006], [3.341, 7.536, 19.099], [5.193, 7.525, 22.865], [3.445, 4.86, 23.972], [1.398, 7.577, 20.834], [1.695, 6.156, 24.34], [3.418, 7.012, 16.582], [6.782, 3.326, 19.987], [5.974, 4.036, 13.87], [6.41, 2.879, 18.086], [10.151, 8.564, 15.962], [1.819, 4.846, 20.629], [8.695, 3.717, 24.397], [6.95, 8.479, 19.636], [10.442, 6.108, 22.384], [6.944, 10.619, 18.424], [8.694, 2.274, 22.872], [5.327, 2.025, 20.745], [1.694, 3.714, 24.4], [3.437, 0.858, 22.386], [0.612, 2.81, 14.891], [3.444, 6.109, 22.386], [10.44, 0.858, 22.387], [10.285, 5.353, 20.448], [5.194, 8.965, 24.393], [6.941, 0.859, 22.386], [4.559, 2.648, 16.915], [3.888, 10.139, 18.578], [1.691, 0.906, 24.344], [6.946, 6.109, 22.382], [6.947, 3.387, 22.583], [3.443, 10.112, 23.97], [1.95, 10.506, 17.59], [4.281, 5.081, 13.034], [4.978, 8.578, 19.07], [1.948, 2.047, 20.679], [0.513, 10.43, 15.805], [5.078, 6.894, 14.576], [10.768, 6.383, 18.848], [1.627, 1.244, 14.639], [9.274, 8.331, 14.222], [2.239, 5.037, 13.986], [7.898, 10.368, 16.138], [0.812, 4.752, 15.101], [5.776, 1.441, 16.101], [9.619, 5.084, 14.47], [5.15, 9.905, 20.587], [3.039, 5.111, 18.514], [2.958, 10.378, 11.501], [5.809, 6.495, 18.485], [1.904, 6.543, 17.51], [8.758, 8.468, 17.461], [7.687, 4.472, 14.458], [7.583, 1.664, 16.826], [4.665, 4.464, 16.292], [9.122, 9.966, 20.196], [5.93, 8.607, 17.186], [1.03, 10.225, 19.607]]}, "run_times": ["melt and quench of 2 cells with the learned potential PET-MAD, 64 runs (170 atoms): 2,797 to 6,468 s each on 4 vCPUs (AMD EPYC, Intel Xeon).", "r²SCAN relaxation in VASP, 127 runs (170 atoms): 1,144 to 11,300 s each on 16 vCPUs (AMD EPYC, Intel Xeon).", "HSE06 single point in VASP, 4 runs (170 atoms): 1,618 to 2,633 s each on 16 vCPUs (AMD EPYC)."]}